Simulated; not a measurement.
{"formula": "V2Mo2Cr", "space_group": "Cmcm", "property": "Bader charges", "method": {"name": "r²SCAN, with Bader's analysis of the density", "program": "our DFT code", "known_error": "In our tests on over 100 crystals, our DFT code's and VASP's mean charges of an element differed by 0.01 e in the median, and by about 0.3 e at most, in perchlorates, where our DFT code's match a calculation with all the electrons."}, "notes": ["Sites are numbered by element in the order of the structure's list, and are given only where an element's atoms differ by 0.05 e or more.", "A Bader charge is not an oxidation state: in a salt it's usually smaller, and in an alloy it also counts how the atoms share the space.", "Our own script averages the atoms' charges, and gives any maximum of the density on a bond between two like atoms of a non-metal or metalloid to those atoms.", "Electrons between the atoms, as in an electride, count as an atom's unless the density has a maximum there.", "The remaining notes are on the crystal's structure and ground state.", "r²SCAN puts the magnetic metals Cr, Fe and Co too low in energy beside many of their compounds, so one that has been made can seem unstable, most of all where that element is among its competing phases.", "r²SCAN can give a metal moments that are too large, or that the real one lacks, and can choose the wrong order."], "structure": {"cell": {"a": 4.257, "b": 15.189, "c": 4.321}, "sites": [["V", "4c", 0, 0.0512, 0.25], ["V", "4c", 0, 0.2486, 0.25], ["Mo", "4c", 0, 0.4479, 0.25], ["Mo", "4c", 0, 0.6521, 0.25], ["Cr", "4c", 0, 0.8505, 0.25]], "relaxed_in": "r²SCAN", "starting_structure": "a calculated one from the Alexandria database"}, "values": {"mean_charges_e": {"V": 0.59, "Mo": -0.55, "Cr": -0.1}, "charges_of_unlike_sites_e": {"Mo1": -0.44, "Mo2": -0.66}, "mean_basin_volumes_Å3": {"V": 11.2, "Mo": 17.2, "Cr": 13.1}}, "ground_state": {"method": "r²SCAN", "program": "our DFT code", "energy_above_hull_meV_per_atom": 66, "magnetic_order": "ferrimagnetic"}, "run_times": {"this_property": ["Our DFT code, r²SCAN single point with Bader charges (10 atoms, 672 k-points, spin-polarised): 51 s on 16 vCPUs (AMD EPYC)."]}}